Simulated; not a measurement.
{"formula": "ZnBeSe2", "space_group": "Pmn2_1", "property": "electric field gradients and quadrupole couplings", "method": {"name": "r²SCAN", "program": "dft", "known_error": "In our tests on 74 crystals, 83 quadrupole couplings of various elements lay typically 10% from the measured ones, and within 25% four times in five, though small ones can be far off."}, "notes": ["The gradients are for atoms at rest. Vzz is the tensor's principal value of largest size. A coupling is the size of eQVzz/h, for the isotope's tabulated quadrupole moment Q (Stone, IAEA, INDC(NDS)-0833, 2021). A site's number counts its element's sites in the structure's order.", "The remaining notes are on the crystal's structure and ground state.", "The gap in r²SCAN is typically 20 to 30% too narrow, by our tests."], "caution": "Some of these results are doubtful; see the notes after them.", "structure": {"cell": {"a": 3.807, "b": 6.664, "c": 6.265}, "sites": [["Zn", "2a", 0, 0.0917, 0], ["Be", "2a", 0, 0.4218, 0.4977], ["Se", "2a", 0, 0.105, 0.3867], ["Se", "2a", 0, 0.435, 0.8619]], "relaxed_in": "r²SCAN", "starting_structure": "a calculated one from the Alexandria database"}, "values": {"sites": {"Zn": {"Vzz_1e21_V_per_m2": -0.97, "asymmetry": 0.03, "Vzz_axis": "at 52° to its shortest bond (to Se)", "isotope": "67Zn", "quadrupole_coupling_size_MHz": 2.87, "highest_NQR_line_MHz": 0.86}, "Be": {"Vzz_1e21_V_per_m2": -0.052, "asymmetry": 0.5, "isotope": "9Be", "quadrupole_coupling_size_MHz": 0.067, "highest_NQR_line_MHz": 0.035}, "Se1": {"Vzz_1e21_V_per_m2": -2.46, "asymmetry": 0.91}, "Se2": {"Vzz_1e21_V_per_m2": -1.56, "asymmetry": 0.78}}}, "ground_state": {"method": "r²SCAN", "program": "dft", "energy_above_hull_meV_per_atom": 33, "magnetic_order": "none"}, "notes_on_the_results": {"notes": ["Among the atoms of Zn, Vzz lies along 2 different directions.", "Where the asymmetry is near 1, Vzz's sign and axis say little."]}, "run_times": {"this_property": ["r²SCAN single point with electric field gradients (8 atoms, 224 k-points): 17 s on 4 vCPUs (AMD EPYC)."]}}